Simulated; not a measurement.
{"material": "amorphous Si₇₁H₂₀O₉ at 2.176 g/cm³", "family": "covalent amorphous films", "design": {"base": "Si", "second": "O", "second_percent": 9, "third": "H", "third_percent": 20, "fourth": null, "fourth_percent": 0, "packing": 96}, "nominal_atomic_percent": {"H": 20.0, "O": 9.0, "Si": 71.0}, "method": "One cell of this glass, which learned potentials quenched from the melt and DFT then relaxed. One cell's values scatter about the glass's. Springs hindered gas molecules from forming while it was hot, and O from bonding to C or H. The density is an input. So fast a quench leaves far more dangling bonds than a real film has, and the composition may really crystallise or unmix. VASP then calculated the cells in r²SCAN+rVV10 at one k-point, without spin. A cell counts as relaxed if no force is over 0.15 eV/Å. A learned potential proposes how the ions follow a strain or a field, and directions in which it slides are pinned. That can leave one cell's modulus a fifth too high. The moduli are Voigt's averages, an upper bound. Neighbours are counted within 0.4 Å of the sum of their covalent radii but not across four-membered rings, and their means are over the atoms other than hydrogen. The mean bond length averages each kind of bond's median, and leaves out bonds to hydrogen. The formation energy is from the elements' crystals and molecules, whose runs had their own cutoff and k-meshes, with no correction. The electrons' responses are plain r²SCAN's. The spectrum is of independent electrons on a finer mesh, with the empty bands raised by HSE06's shift. The index is at 633 nm, from ε∞ in a finite field, with that spectrum's dispersion. A defect's absorption can pull a cell's index below √ε∞.", "check_against_measurements": {"summary": "Against measurements on deposited films, at their measured densities, this method's mean error, and its root-mean-square error in a change, were: Young's modulus 15% high and 31% (9 cases, and 4 with no value); index 31% high and 76% (10 cases, and 7 with no value); dielectric constant κ 4% low and 23% (13 cases, and 1 with no value). Over amorphous materials of all sorts, they were 1% high and 2% for 50 bond lengths, and 1% high and 13% for 53 coordination numbers. The index did no better than predicting no change. No formation energy or thermal conductivity was compared.", "properties": {"Young's modulus": {"bar": "missed, with an error in a change of 31%, against a bar of 22% and 143% for predicting no change", "least_change_taken_as_resolved": "37%"}, "dielectric constant κ": {"bar": "missed, with an error in a change of 23%, against a bar of 15% and 40% for predicting no change", "least_change_taken_as_resolved": "27%"}, "mean bond length": {"bar": "missed, with an error in a change of 2.7% among films, against a bar of 2% and 22% for predicting no change", "least_change_taken_as_resolved": "4%"}, "mean coordination number": {"bar": "missed, with an error in a change of 13% (15% among films), against a bar of 10% and 69% for predicting no change", "least_change_taken_as_resolved": "17%"}}, "failed": {"refractive index": "an error in a change of 76%, against a bar of 3.5% and 18% for predicting no change"}}, "atoms_in_the_cell": {"H": 24, "O": 10, "Si": 84}, "density_g_per_cm3": 2.176, "youngs_modulus_gpa": 83.101, "mean_coordination": 3.809, "mean_bond_length_angstrom": 2.264, "formation_energy_ev_per_atom": -0.14, "pressure_gpa": 1.658, "static_dielectric_constant": 12.067, "refractive_index": 3.641, "bulk_modulus_gpa": 56.745, "shear_modulus_gpa": 33.083, "electronic_dielectric_constant": 10.17, "hse06_gap_between_levels_at_gamma_ev": 0.849, "failures": [], "structure_from_the_learned_potential": {"cubic_cell_side_angstrom": 12.474, "positions_angstrom": {"H": [[4.01, 8.595, 8.017], [3.105, 10.126, 8.603], [5.345, 7.246, 3.51], [9.485, 6.914, 4.7], [4.219, 10.221, 11.03], [4.675, 5.495, 8.173], [3.525, 4.27, 0.92], [11.05, 3.593, 6.602], [4.131, 6.267, 10.132], [11.525, 3.223, 12.169], [2.274, 7.693, 7.277], [1.452, 5.581, 6.425], [0.217, 6.509, 7.987], [12.373, 8.755, 1.075], [0.072, 4.365, 7.836], [2.283, 10.204, 5.539], [1.212, 3.705, 11.939], [0.244, 0.588, 0.743], [10.041, 1.952, 1.593], [12.415, 2.032, 2.444], [2.987, 10.969, 3.439], [2.128, 6.639, 9.013], [5.025, 5.654, 11.969], [2.638, 8.774, 10.748]], "O": [[0.668, 7.153, 2.803], [0.333, 8.988, 6.417], [1.328, 4.042, 2.121], [5.568, 2.418, 5.343], [3.6, 1.516, 3.97], [2.922, 8.613, 2.697], [5.883, 1.88, 2.687], [2.372, 7.298, 4.828], [2.985, 6.001, 2.59], [5.058, 8.115, 1.024]], "Si": [[2.23, 7.27, 3.244], [10.596, 8.408, 9.345], [7.104, 3.618, 10.491], [1.273, 11.461, 10.465], [9.143, 1.467, 5.17], [2.374, 5.044, 1.412], [0.367, 10.145, 12.363], [9.492, 5.6, 8.404], [2.043, 11.28, 4.546], [4.659, 0.788, 10.597], [7.088, 4.56, 1.562], [6.698, 10.977, 0.686], [5.383, 11.31, 6.743], [4.909, 11.105, 2.213], [0.89, 3.161, 7.569], [11.38, 12.134, 6.898], [4.484, 2.052, 8.644], [1.58, 6.316, 12.04], [9.401, 1.104, 0.548], [2.675, 3.504, 9.164], [12.462, 11.679, 3.578], [11.238, 9.73, 3.755], [9.125, 10.33, 3.132], [4.608, 5.699, 6.701], [0.321, 1.054, 10.585], [9.304, 4.056, 10.081], [10.818, 6.258, 4.95], [5.351, 9.104, 7.661], [9.926, 2.077, 9.101], [9.712, 8.891, 7.191], [8.088, 7.392, 7.826], [3.879, 1.931, 0.017], [7.408, 11.965, 7.751], [10.771, 4.532, 3.299], [11.6, 6.411, 8.979], [5.917, 2.553, 1.172], [3.266, 12.348, 1.048], [2.747, 5.753, 10.022], [11.422, 8.43, 5.682], [0.278, 3.301, 3.136], [9.867, 7.837, 11.663], [0.364, 10.392, 7.31], [8.276, 1.606, 7.5], [6.492, 5.455, 11.906], [12.041, 1.419, 8.395], [8.037, 8.329, 2.61], [5.226, 1.424, 4.093], [10.639, 4.395, 11.938], [7.391, 1.755, 12.034], [5.921, 3.946, 5.882], [2.611, 0.95, 5.195], [10.003, 4.628, 6.393], [11.498, 0.922, 4.966], [6.618, 8.659, 0.753], [3.441, 11.453, 11.341], [7.827, 10.928, 9.732], [11.804, 6.284, 11.302], [2.166, 8.603, 12.15], [6.699, 7.169, 4.126], [7.036, 4.882, 3.973], [9.009, 11.329, 1.092], [8.228, 11.806, 4.616], [3.654, 0.396, 7.23], [0.82, 2.452, 5.291], [1.948, 2.625, 11.225], [3.803, 9.108, 1.409], [9.211, 11.082, 6.647], [6.263, 7.361, 6.382], [11.842, 8.047, 2.303], [8.972, 3.713, 4.532], [9.465, 4.878, 1.398], [6.612, 12.214, 11.222], [0.92, 11.906, 1.406], [5.863, 11.689, 4.437], [2.498, 6.623, 6.302], [6.989, 8.744, 9.406], [6.538, 3.088, 8.115], [10.104, 11.256, 10.2], [10.528, 0.896, 11.024], [9.783, 7.173, 1.528], [2.255, 11.298, 8.297], [7.459, 7.543, 11.385], [12.016, 10.157, 9.452], [10.426, 10.078, 12.148]]}}, "structure_relaxed_by_dft": {"cubic_cell_side_angstrom": 12.474, "positions_angstrom": {"H": [[4.005, 8.608, 8.081], [3.088, 10.102, 8.615], [5.319, 7.182, 3.561], [9.479, 6.887, 4.62], [4.245, 10.238, 11.057], [4.557, 5.464, 8.108], [3.594, 4.274, 0.979], [11.039, 3.58, 6.585], [4.238, 6.241, 10.106], [11.509, 3.19, 12.207], [2.316, 7.721, 7.276], [1.456, 5.585, 6.493], [0.25, 6.456, 7.991], [12.383, 8.676, 1.013], [0.091, 4.385, 7.78], [2.236, 10.19, 5.53], [1.229, 3.763, 11.914], [0.251, 0.621, 0.694], [9.969, 1.984, 1.693], [12.428, 2.0, 2.456], [2.983, 10.961, 3.44], [2.193, 6.674, 9.024], [4.996, 5.632, 12.008], [2.64, 8.805, 10.717]], "O": [[0.597, 7.095, 2.744], [0.315, 8.988, 6.42], [1.335, 3.994, 2.06], [5.58, 2.391, 5.36], [3.606, 1.502, 3.99], [2.825, 8.586, 2.673], [5.89, 1.871, 2.704], [2.213, 7.308, 4.825], [2.937, 5.961, 2.657], [5.022, 8.103, 1.05]], "Si": [[2.144, 7.242, 3.238], [10.589, 8.384, 9.324], [7.111, 3.625, 10.497], [1.297, 11.486, 10.445], [9.152, 1.468, 5.169], [2.405, 5.029, 1.412], [0.32, 10.115, 12.384], [9.517, 5.617, 8.41], [2.023, 11.263, 4.529], [4.69, 0.807, 10.574], [7.121, 4.542, 1.538], [6.689, 10.958, 0.694], [5.396, 11.296, 6.757], [4.892, 11.097, 2.216], [0.917, 3.182, 7.546], [11.379, 12.155, 6.909], [4.512, 2.062, 8.615], [1.649, 6.308, 12.029], [9.406, 1.121, 0.61], [2.696, 3.508, 9.162], [12.442, 11.683, 3.548], [11.241, 9.719, 3.695], [9.107, 10.314, 3.147], [4.594, 5.707, 6.637], [0.34, 1.074, 10.596], [9.322, 4.108, 10.113], [10.815, 6.264, 4.956], [5.35, 9.098, 7.697], [9.949, 2.123, 9.129], [9.714, 8.896, 7.147], [8.106, 7.405, 7.827], [3.907, 1.928, 12.469], [7.402, 11.983, 7.782], [10.813, 4.531, 3.314], [11.638, 6.406, 8.987], [5.934, 2.536, 1.19], [3.268, 12.379, 1.073], [2.83, 5.769, 10.013], [11.418, 8.442, 5.642], [0.305, 3.286, 3.114], [9.843, 7.86, 11.641], [0.341, 10.382, 7.324], [8.298, 1.613, 7.521], [6.469, 5.466, 11.905], [12.063, 1.45, 8.402], [8.005, 8.322, 2.609], [5.235, 1.393, 4.108], [10.691, 4.412, 11.965], [7.401, 1.751, 12.037], [5.894, 3.95, 5.827], [2.603, 0.925, 5.2], [10.007, 4.636, 6.4], [11.512, 0.928, 4.964], [6.585, 8.636, 0.751], [3.463, 11.474, 11.355], [7.857, 10.929, 9.752], [11.858, 6.304, 11.315], [2.161, 8.627, 12.121], [6.703, 7.149, 4.139], [7.065, 4.866, 3.943], [9.006, 11.336, 1.117], [8.238, 11.812, 4.625], [3.659, 0.374, 7.245], [0.841, 2.464, 5.273], [1.952, 2.651, 11.234], [3.759, 9.094, 1.422], [9.204, 11.093, 6.665], [6.27, 7.363, 6.4], [11.788, 8.015, 2.248], [8.995, 3.709, 4.523], [9.496, 4.876, 1.424], [6.627, 12.202, 11.24], [0.918, 11.938, 1.378], [5.879, 11.658, 4.445], [2.48, 6.643, 6.288], [6.989, 8.754, 9.413], [6.572, 3.124, 8.089], [10.113, 11.332, 10.239], [10.544, 0.958, 11.076], [9.721, 7.183, 1.471], [2.241, 11.278, 8.286], [7.435, 7.55, 11.377], [11.967, 10.192, 9.459], [10.376, 10.089, 12.142]]}}, "run_times": ["melt and quenches on learned NEPs in LAMMPS, and an anneal on PET-MAD-S 1.6, 6 runs (114 to 120 atoms): 4,123 to 5,601 s each on 4 vCPUs (AMD EPYC).", "r²SCAN+rVV10 relaxation in VASP, 6 runs (114 to 120 atoms): 715 to 2,314 s each on 16 vCPUs (AMD EPYC).", "r²SCAN response to a field in VASP, 4 runs (114 to 120 atoms): 1,609 to 2,254 s each on 16 vCPUs (AMD EPYC).", "r²SCAN+rVV10 force constants in VASP, 4 runs (114 to 120 atoms): 877 to 1,427 s each on 16 vCPUs (AMD EPYC, Intel Xeon).", "r²SCAN+rVV10 elastic constants in VASP, 6 runs (114 to 120 atoms): 1,244 to 2,310 s each on 16 vCPUs (AMD EPYC).", "HSE06 levels in VASP, 4 runs (114 to 120 atoms): 103 to 400 s each on 16 vCPUs (AMD EPYC, Intel Xeon).", "r²SCAN optical spectrum in VASP, 4 runs (114 to 120 atoms): 658 to 1,152 s each on 16 vCPUs (AMD EPYC)."]}